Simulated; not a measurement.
{"formula": "La10Ge3Te3", "space_group": "P-62m", "property": "Bader charges", "method": {"name": "r²SCAN, with Bader's analysis of the density", "program": "our DFT code", "known_error": "In our tests on over 100 crystals, our DFT code's and VASP's mean charges of an element differed by 0.01 e in the median, and by about 0.3 e at most, in perchlorates, where our DFT code's match a calculation with all the electrons."}, "notes": ["Sites are numbered by element in the order of the structure's list, and are given only where an element's atoms differ by 0.05 e or more.", "A Bader charge is not an oxidation state: in a salt it's usually smaller, and in an alloy it also counts how the atoms share the space.", "Our own script averages the atoms' charges, and gives any maximum of the density on a bond between two like atoms of a non-metal or metalloid to those atoms.", "Electrons between the atoms, as in an electride, count as an atom's unless the density has a maximum there.", "The values leave out spin–orbit coupling."], "caution": "The crystal's structure or ground state is in some doubt; see the notes after the results.", "values": {"mean_charges_e": {"La": 1.06, "Ge": -1.89, "Te": -1.51}, "charges_of_unlike_sites_e": {"La1": 1.17, "La2": 1.03, "La3": 0.99}, "mean_basin_volumes_Å3": {"La": 27.8, "Ge": 35.5, "Te": 37.4}, "electrons_outside_the_atoms_per_formula_unit": 0.37}, "structure": {"cell": {"a": 9.386, "c": 6.586}, "sites": [["La", "3f", 0.254, 0, 0], ["La", "3g", 0.7456, 0, 0.5], ["La", "4h", "1/3", "2/3", 0.2419], ["Ge", "3f", 0.6215, 0, 0], ["Te", "3g", 0.3859, 0, 0.5]], "relaxed_in": "r²SCAN", "starting_structure": "a calculated one from the Alexandria database"}, "ground_state": {"method": "r²SCAN", "program": "our DFT code", "energy_above_hull_meV_per_atom": 79, "magnetic_order": "ferromagnetic"}, "notes_on_the_results": {"notes": ["The density has maxima away from the nuclei, whose 0.37 electrons per formula unit belong to no atom.", "The remaining notes are on the crystal's structure and ground state.", "DFT often gives a metal weak moments that the real one lacks, so this one's may not be real."]}, "run_times": {"this_property": ["Our DFT code, r²SCAN single point with Bader charges (16 atoms, 288 k-points, spin-polarised): 9.9 min on 16 vCPUs (AMD EPYC)."]}}